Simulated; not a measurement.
{"formula": "TmMgSn", "space_group": "I4/mmm", "property": "electric field gradients and quadrupole couplings", "method": {"name": "r²SCAN", "program": "our DFT code", "known_error": "In our tests on 74 crystals, 83 quadrupole couplings of various elements lay typically 10% from the measured ones, and within 25% four times in five, though small ones can be far off."}, "notes": ["The gradients are for atoms at rest. Vzz is the tensor's principal value of largest size. A coupling is the size of eQVzz/h, for the isotope's tabulated quadrupole moment Q (Stone, IAEA, INDC(NDS)-0833, 2021).", "Spin–orbit coupling is left out, which can move the gradients at and beside Sn. In our tests it moved some heavy elements' by next to nothing, and Bi's in Bi₂Se₃ by over half.", "In our tests on five metals of lanthanides with 4f in the core, each relaxed in both codes, our DFT code's and VASP's gradients at atoms other than the lanthanide and Pt differed by up to a quarter, and small ones and their asymmetries by more.", "Any hyperfine field from the 4f moments of Tm is left out.", "The remaining notes are on the crystal's structure and ground state.", "Tm is calculated as trivalent, with its 4f electrons held in the core, so their moment and levels are left out. Its PAW file is pslibrary's, regenerated with an added f projector that was set by agreement with VASP.", "The ground state's values with spin–orbit coupling are our DFT code's without it, plus the changes that VASP finds in r²SCAN, since our DFT code can't add it with our PAW files that hold 4f electrons in the core."], "caution": "Some of these results are doubtful; see the notes after them.", "structure": {"cell": {"a": 4.341, "c": 15.713}, "sites": [["Tm", "4e", 0, 0, 0.1667], ["Mg", "4c", 0, 0.5, 0], ["Sn", "4e", 0, 0, 0.3627]], "relaxed_in": "r²SCAN", "starting_structure": "a calculated one from the Materials Project"}, "values": {"sites": {"Tm": {"Vzz_1e21_V_per_m2": null}, "Mg": {"Vzz_1e21_V_per_m2": 0.49, "asymmetry": 0.05, "Vzz_axis": "at right angles to c", "isotope": "25Mg", "quadrupole_coupling_size_MHz": 2.34, "highest_NQR_line_MHz": 0.701}, "Sn": {"Vzz_1e21_V_per_m2": 6.48, "asymmetry": 0.0}}}, "ground_state": {"method": "r²SCAN", "program": "our DFT code", "energy_above_hull_meV_per_atom": 0, "magnetic_order_without_4f_moments": "none"}, "notes_on_the_results": {"notes": ["In 10²¹ V/m², Vzz comes out as +3.35 (asymmetry 0.00) at Tm. That isn't given as a value, since the 4f electrons are frozen as a round shell, which leaves out their own gradient.", "Among the atoms of Mg, Vzz lies along 2 different directions.", "At Sn, a coarser mesh of k-points may change the gradient by up to a quarter, or by 0.04 × 10²¹ V/m² where it is small.", "The remaining notes are on the crystal's structure and ground state.", "Learned potentials relaxed some other structures of this formula and put them higher, and DFT didn't calculate them, so one may still be lower."]}, "run_times": {"this_property": ["Our DFT code, r²SCAN single point with electric field gradients (6 atoms, 2,700 k-points): 7 s on 16 vCPUs (AMD EPYC).", "Our DFT code, r²SCAN single point with electric field gradients (6 atoms, 1,600 k-points): 19 s on 4 vCPUs (AMD EPYC).", "Together these used 3.1 vCPU-minutes."]}}